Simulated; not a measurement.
{"formula": "Pd5Ge", "space_group": "Cmmm", "property": "optical response and colour of a metal", "method": {"name": "r²SCAN", "program": "dft", "known_error": "In our tests on 21 metals, its reflectance near 633 nm missed the measured one by 4 percentage points in the median, but by 19 to 28 in copper, TiN and AuAl₂, and in an earlier test by 38 in VN."}, "notes": ["The spectrum is that of independent particles, without local fields or spin–orbit coupling. The free electrons' damping isn't calculated, but taken as 0.1 eV. The transitions between bands are smeared by 0.1 eV, and their lifetimes, which would smooth peaks and dips, are left out.", "A reflectance is a flat surface's at normal incidence, and the colour is that of its mirror reflection in daylight. They and ε are means over polarisations. The film is free-standing and has that mean ε, and the sunlight is AM1.5G. The sphere is far smaller than the wavelength, and a value for a range is a mean over photon energy.", "The lowest plasmon is taken as the first energy at which ε₁ rises through zero with an ε₂ under 2, or under 5 if that zero is sharp."], "values": {"unscreened_plasma_energy_of_free_electrons_eV": 4.45, "least_unscreened_plasma_energy_over_polarisations_eV": 2.82, "polarisation_of_plasmon_and_onset": "along a", "lowest_plasmon_eV": null, "interband_onset_eV": null, "reflectance_percent": {"450 nm": 57, "550 nm": 60, "633 nm": 64, "650 nm": 65}, "permittivity_at_633_nm": {"ε1": -8.9, "ε2": 19}, "interband_ε2": {"0.5 eV": 95, "0.75 eV": 62, "1 eV": 59, "1.25 eV": 40, "1.5 eV": 29, "2 eV": 18, "3 eV": 12, "5 eV": 5.9}, "plasmonic_quality_−ε1/ε2_at_633_nm": 0.47, "colour_CIELAB": {"L*": 82, "a*": 2, "b*": 3, "C*": 4}, "sunlight_absorbed_by_an_opaque_piece_percent": 33, "daylight_through_a_10_nm_film_percent": 24, "width_of_hyperbolic_range_eV": 0.0, "absorption_of_a_small_sphere_in_water_um2_per_um3": {"400 to 700 nm": 17, "700 to 1350 nm": 3.8}, "mean_interband_ε2_from_800_to_2500_nm": 54}, "structure": {"cell": {"a": 4.055, "b": 10.764, "c": 4.074}, "sites": [["Pd", "2a", 0, 0, 0], ["Pd", "4i", 0, 0.3387, 0], ["Pd", "4j", 0, 0.1605, 0.5], ["Ge", "2c", 0.5, 0, 0.5]], "relaxed_in": "r²SCAN", "starting_structure": "a calculated one from the Alexandria database"}, "ground_state": {"method": "r²SCAN", "program": "dft", "energy_above_hull_meV_per_atom": 66, "magnetic_order": "none"}, "notes_on_the_results": {"notes": ["The free electrons' plasma energy is 4.45 eV (5.5 along a, 4.6 along b and 2.8 along c). The plasmon is given for light polarised along a, where the crystal conducts best. That polarisation's ε₁ first rises through zero at 7.67 eV, but with an ε₂ of 2.7 that is too damped to count as a plasmon. With such a loss a zero counts only if its width is under a fifth of its energy, and this one's width is 2.40 eV. That polarisation has no plasmon up to 24 eV.", "For light polarised along a, the ε₂ of the transitions between bands is already over 1 at 0.3 eV, the lowest energy that is looked at, so no onset is given.", "At 633 nm, depending on the polarisation, it reflects 60% along a, 68% along b and 63% along c, a contrast of 8 points.", "The absorption of a small sphere of it in water has no strong, clear peak between 0.5 and 5 eV, but rises to 73 μm² per μm³ by 5 eV. The sphere's plasmon needs ε₁ near −3.5 and a small ε₂.", "From 0.3 eV, the lowest energy that is looked at, to 0.90 eV, ε₁ is negative for one polarisation and positive for another, and that is the widest of several such stretches. But to count as hyperbolic it has to be larger in size than ε₂ in both, and no such range is 0.05 eV wide. Within that stretch it comes nearest at 0.35 eV, where ε is −193 + 152i along a, −89 + 174i along b and 34 + 138i along c.", "The remaining notes are on the crystal's structure and ground state.", "The crystal lies 66 meV per atom above another structure of this formula, one from the Materials Project in space group C2/m."]}, "run_times": {"this_property": ["r²SCAN single point with independent-particle optics (6 atoms, 672 k-points, 336-point k-mesh for the optics, 106 bands, k·p interpolation between the k-points): 91 s on 4 vCPUs (AMD EPYC)."]}}